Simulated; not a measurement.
{"formula": "KTl2Sc3F12", "space_group": "R-3m", "property": "band gap", "method": {"name": "HSE06, without phonons or spin–orbit coupling, but for the values that name the coupling", "program": "dft", "known_error": "In our tests on ten halides of Tl or Pb, HSE06 without spin–orbit coupling missed the measured gap by 0.3 eV on average, either way."}, "notes": ["The change that spin–orbit coupling makes to the gap is from HSE06 made self-consistent with it.", "In our tests on five halides of Tl or Pb, HSE06's gap with the coupling was 0.4 to 1.0 eV narrower than the measured one.", "Coordinates of k are in the reciprocal axes of the conventional cell."], "values": {"band_gap_eV": 6.61, "gap_type": "indirect", "valence_top_at": "Γ", "conduction_bottom_at": "zone-boundary point k = (0.5, 0, 0.5)", "least_direct_gap_eV": 6.79, "least_direct_gap_at": "Γ", "band_gap_with_spin_orbit_eV": 6.36, "least_direct_gap_with_spin_orbit_eV": 6.4}, "structure": {"cell": {"a": 7.781, "c": 17.858}, "sites": [["K", "3a", 0, 0, 0], ["Tl", "6c", 0, 0, 0.3704], ["Sc", "9d", 0.5, 0, 0.5], ["F", "18h", 0.1214, 0.8786, 0.1487], ["F", "18h", 0.1414, 0.8586, 0.7246]], "relaxed_in": "r²SCAN", "starting_structure": "a calculated one from the Alexandria database"}, "ground_state": {"method": "r²SCAN", "program": "dft", "energy_above_hull_meV_per_atom": 16, "band_gap_eV": 5.66, "band_gap_with_spin_orbit_eV": 5.59, "magnetic_order": "none"}, "run_times": {"this_property": ["HSE06 single point with band energies, 3 runs (18 atoms): from 8 s (16 k-points, bands at 1 k-point) to 17 s (3×3×3 k-mesh, bands at 3 k-points) on 16 vCPUs, summing to 40 s.", "HSE06+SOC single point with band energies (18 atoms, 16 k-points, bands at 1 k-point): 50 s on 32 vCPUs (Intel Xeon).", "Together these used 37 vCPU-minutes."]}}